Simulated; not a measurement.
{"material": "amorphous LaScO₃ on 4H-SiC", "family": "amorphous insulators on GaN and silicon carbide", "design": {"channel": "4H-SiC", "host": "La", "guest": "Sc", "share": 0.5, "nitrogen": 0}, "what": "one periodic stack of amorphous LaScO₃ and 4H-SiC(0001), with two interfaces", "formula": "La18Sc18C120H24O66Si120", "method": "Quenched from the melt with the learned potential PET-MAD, and partly relaxed in r²SCAN with the channel's inner planes held. The barriers use this stack's line-up, HSE06 edges for the channel, and dielectric-dependent PBE0 edges for the vibrating glass. The channel is two mirrored halves, whose backs are capped with hydrogen and face each other across a gap.", "check_against_measurements": {"summary": "Barriers for holes were compared with 18 photoemission values from three groups, mostly of simple oxides on GaN. A change of insulator within one group's values was 0.63 eV off, against 1.03 eV for predicting no change, but among the metal oxides alone it was hardly better than predicting no change. Barriers for electrons failed the same check (1.6 eV off, no better than no change), and oxynitrides, the interface's own dipole and the other properties are unchecked.", "properties": {"barrier for holes": {"bar": "missed, with an error in a change of 0.63 eV, where 0.5 was allowed and predicting no change gives 1.03", "least_change_taken_as_resolved": "0.65 eV"}}, "failed": {"barrier for electrons": "an error in a change of 1.63 eV, against a bar of 0.50 and 1.60 for predicting no change"}}, "known_limit": "Against 12 measured cases on GaN and SiC, ten of this method's conduction edges were within about 0.8 eV, as often high as low. MgO's was about 3 eV too low, and that of an oxide of Al and Ti 1.5 eV too high. So a change in the barrier for electrons between insulators was no better than predicting none.", "caveats": ["By our own rule, a cell is partly crystallised if its cations' strongest Bragg peak is over half a perfect crystal's. Glassy ones have 0.15 to 0.4 of it, and some lie between.", "The hybrid's gaps of these glasses can miss those of real films by about 2 eV either way. Silica's is 9.9 eV against a measured 8.9 (Afanas'ev and Stesmans, 2000), and MgO's barriers on GaN are 2.3 eV for holes and 0.1 for electrons, against a measured 1.2 and 2.8 (Supardan and colleagues, 2019)."], "quench_ps": 13.8, "partly_crystallised": false, "strongest_bragg_peak_of_the_cations": 0.321, "barriers_ev": {"electrons": -0.492, "holes": 2.811}, "r2scan_gap_at_one_k_point_ev": 1.915, "largest_force_left_ev_angstrom": 0.255, "structure_from_learned_potential": {"lattice_angstrom": [[9.228, 5.328, 0.0], [-9.228, 5.328, 0.0], [0.0, 0.0, 45.378]], "sites_fractional": [["Si", 0.0022, 0.5039, 0.6038], ["Si", 0.1668, 0.8336, 0.6034], ["Si", 0.9995, 0.0003, 0.6036], ["Si", 0.1709, 0.33, 0.6024], ["Si", 0.3308, 0.6618, 0.603], ["Si", 0.3365, 0.1692, 0.6035], ["Si", 0.5011, 0.4996, 0.6042], ["Si", 0.6684, 0.8405, 0.6036], ["Si", 0.4947, 0.9936, 0.6048], ["Si", 0.6706, 0.3339, 0.6045], ["Si", 0.8321, 0.669, 0.6054], ["Si", 0.8434, 0.1726, 0.6044], ["C", 0.1674, 0.6679, 0.5895], ["C", 0.334, 0.0009, 0.5902], ["C", 0.1684, 0.164, 0.5892], ["C", 0.3357, 0.4986, 0.5896], ["C", 0.4974, 0.8313, 0.5898], ["C", 0.5041, 0.3348, 0.5902], ["C", 0.6666, 0.6694, 0.5909], ["C", 0.8358, 0.0038, 0.5896], ["C", 0.6675, 0.1639, 0.5921], ["C", 0.8341, 0.5018, 0.5908], ["C", 0.9991, 0.8325, 0.5904], ["C", 0.0056, 0.3383, 0.5898], ["Si", 0.1666, 0.6667, 0.5482], ["Si", 0.3334, 0.0002, 0.5485], ["Si", 0.1668, 0.1659, 0.5481], ["Si", 0.334, 0.4999, 0.5482], ["Si", 0.4994, 0.8331, 0.5484], ["Si", 0.5008, 0.3337, 0.5485], ["Si", 0.6667, 0.6672, 0.5489], ["Si", 0.8338, 0.0008, 0.5484], ["Si", 0.6666, 0.1659, 0.5492], ["Si", 0.8333, 0.5005, 0.5488], ["Si", 0.9995, 0.8329, 0.5487], ["Si", 0.0008, 0.3342, 0.5484], ["C", 0.1667, 0.5, 0.5347], ["C", 0.3333, 0.8333, 0.5347], ["C", 0.1667, 1.0, 0.5347], ["C", 0.3333, 0.3333, 0.5347], ["C", 0.5, 0.6667, 0.5347], ["C", 0.5, 0.1667, 0.5347], ["C", 0.6667, 0.5, 0.5347], ["C", 0.8333, 0.8333, 0.5347], ["C", 0.6667, 1.0, 0.5347], ["C", 0.8333, 0.3333, 0.5347], ["C", 0.0, 0.6667, 0.5347], ["C", 0.0, 0.1667, 0.5347], ["Si", 0.1667, 0.5, 0.4929], ["Si", 0.3333, 0.8333, 0.4929], ["Si", 0.1667, 1.0, 0.4929], ["Si", 0.3333, 0.3333, 0.4929], ["Si", 0.5, 0.6667, 0.4929], ["Si", 0.5, 0.1667, 0.4929], ["Si", 0.6667, 0.5, 0.4929], ["Si", 0.8333, 0.8333, 0.4929], ["Si", 0.6667, 1.0, 0.4929], ["Si", 0.8333, 0.3333, 0.4929], ["Si", 0.0, 0.6667, 0.4929], ["Si", 0.0, 0.1667, 0.4929], ["C", 0.1667, 0.6667, 0.479], ["C", 0.3333, 0.0, 0.479], ["C", 0.1667, 0.1667, 0.479], ["C", 0.3333, 0.5, 0.479], ["C", 0.5, 0.8333, 0.479], ["C", 0.5, 0.3333, 0.479], ["C", 0.6667, 0.6667, 0.479], ["C", 0.8333, 0.0, 0.479], ["C", 0.6667, 0.1667, 0.479], ["C", 0.8333, 0.5, 0.479], ["C", 0.0, 0.8333, 0.479], ["C", 0.0, 0.3333, 0.479], ["Si", 0.1667, 0.6667, 0.4374], ["Si", 0.3333, 0.0, 0.4374], ["Si", 0.1667, 0.1667, 0.4374], ["Si", 0.3333, 0.5, 0.4374], ["Si", 0.5, 0.8333, 0.4374], ["Si", 0.5, 0.3333, 0.4374], ["Si", 0.6667, 0.6667, 0.4374], ["Si", 0.8333, 0.0, 0.4374], ["Si", 0.6667, 0.1667, 0.4374], ["Si", 0.8333, 0.5, 0.4374], ["Si", 0.0, 0.8333, 0.4374], ["Si", 0.0, 0.3333, 0.4374], ["C", 1.0, 0.5, 0.4237], ["C", 0.1667, 0.8333, 0.4237], ["C", 0.0, 0.0, 0.4237], ["C", 0.1667, 0.3333, 0.4237], ["C", 0.3333, 0.6667, 0.4237], ["C", 0.3333, 0.1667, 0.4237], ["C", 0.5, 0.5, 0.4237], ["C", 0.6667, 0.8333, 0.4237], ["C", 0.5, 1.0, 0.4237], ["C", 0.6667, 0.3333, 0.4237], ["C", 0.8333, 0.6667, 0.4237], ["C", 0.8333, 0.1667, 0.4237], ["Si", 1.0, 0.5, 0.382], ["Si", 0.1667, 0.8333, 0.382], ["Si", 0.0, 0.0, 0.382], ["Si", 0.1667, 0.3333, 0.382], ["Si", 0.3333, 0.6667, 0.382], ["Si", 0.3333, 0.1667, 0.382], ["Si", 0.5, 0.5, 0.382], ["Si", 0.6667, 0.8333, 0.382], ["Si", 0.5, 1.0, 0.382], ["Si", 0.6667, 0.3333, 0.382], ["Si", 0.8333, 0.6667, 0.382], ["Si", 0.8333, 0.1667, 0.382], ["C", 0.1667, 0.6667, 0.3681], ["C", 0.3333, 0.0, 0.3681], ["C", 0.1667, 0.1667, 0.3681], ["C", 0.3333, 0.5, 0.3681], ["C", 0.5, 0.8333, 0.3681], ["C", 0.5, 0.3333, 0.3681], ["C", 0.6667, 0.6667, 0.3681], ["C", 0.8333, 0.0, 0.3681], ["C", 0.6667, 0.1667, 0.3681], ["C", 0.8333, 0.5, 0.3681], ["C", 0.0, 0.8333, 0.3681], ["C", 0.0, 0.3333, 0.3681], ["H", 0.1667, 0.6667, 0.3445], ["H", 0.3333, 0.0, 0.3445], ["H", 0.1667, 0.1667, 0.3445], ["H", 0.3333, 0.5, 0.3445], ["H", 0.5, 0.8333, 0.3445], ["H", 0.5, 0.3333, 0.3445], ["H", 0.6667, 0.6667, 0.3445], ["H", 0.8333, 0.0, 0.3445], ["H", 0.6667, 0.1667, 0.3445], ["H", 0.8333, 0.5, 0.3445], ["H", 0.0, 0.8333, 0.3445], ["H", 0.0, 0.3333, 0.3445], ["Si", 0.9998, 0.4991, 0.9988], ["Si", 0.1669, 0.8388, 0.9995], ["Si", 0.9995, 0.0015, 0.0004], ["Si", 0.1662, 0.3324, 0.0002], ["Si", 0.3307, 0.6688, 0.0003], ["Si", 0.3401, 0.1719, 0.0009], ["Si", 0.4999, 0.5017, 0.0005], ["Si", 0.6606, 0.8336, 0.0009], ["Si", 0.4985, 0.0004, 0.0004], ["Si", 0.6676, 0.3352, 0.9999], ["Si", 0.8321, 0.6687, 0.997], ["Si", 0.832, 0.1666, 0.0002], ["C", 0.1642, 0.6683, 0.0132], ["C", 0.3338, 0.0019, 0.0142], ["C", 0.1681, 0.1676, 0.0138], ["C", 0.3317, 0.5012, 0.0136], ["C", 0.4959, 0.8335, 0.0147], ["C", 0.5039, 0.3381, 0.0147], ["C", 0.6672, 0.6686, 0.0133], ["C", 0.8314, 0.0001, 0.0139], ["C", 0.666, 0.1674, 0.0139], ["C", 0.8346, 0.5031, 0.0124], ["C", 0.9977, 0.8335, 0.0132], ["C", 0.9997, 0.3332, 0.0137], ["Si", 0.166, 0.6669, 0.0551], ["Si", 0.3333, 0.0001, 0.0556], ["Si", 0.1668, 0.1668, 0.0555], ["Si", 0.333, 0.5002, 0.0554], ["Si", 0.499, 0.8332, 0.0559], ["Si", 0.501, 0.3343, 0.0558], ["Si", 0.6674, 0.6669, 0.0551], ["Si", 0.8331, 0.0, 0.0555], ["Si", 0.6665, 0.1669, 0.0554], ["Si", 0.8337, 0.5011, 0.0547], ["Si", 0.9991, 0.8328, 0.055], ["Si", 0.9999, 0.3334, 0.0553], ["C", 0.1667, 0.5, 0.0692], ["C", 0.3333, 0.8333, 0.0692], ["C", 0.1667, 1.0, 0.0692], ["C", 0.3333, 0.3333, 0.0692], ["C", 0.5, 0.6667, 0.0692], ["C", 0.5, 0.1667, 0.0692], ["C", 0.6667, 0.5, 0.0692], ["C", 0.8333, 0.8333, 0.0692], ["C", 0.6667, 1.0, 0.0692], ["C", 0.8333, 0.3333, 0.0692], ["C", 0.0, 0.6667, 0.0692], ["C", 0.0, 0.1667, 0.0692], ["Si", 0.1667, 0.5, 0.111], ["Si", 0.3333, 0.8333, 0.111], ["Si", 0.1667, 1.0, 0.111], ["Si", 0.3333, 0.3333, 0.111], ["Si", 0.5, 0.6667, 0.111], ["Si", 0.5, 0.1667, 0.111], ["Si", 0.6667, 0.5, 0.111], ["Si", 0.8333, 0.8333, 0.111], ["Si", 0.6667, 1.0, 0.111], ["Si", 0.8333, 0.3333, 0.111], ["Si", 0.0, 0.6667, 0.111], ["Si", 0.0, 0.1667, 0.111], ["C", 0.1667, 0.6667, 0.1249], ["C", 0.3333, 0.0, 0.1249], ["C", 0.1667, 0.1667, 0.1249], ["C", 0.3333, 0.5, 0.1249], ["C", 0.5, 0.8333, 0.1249], ["C", 0.5, 0.3333, 0.1249], ["C", 0.6667, 0.6667, 0.1249], ["C", 0.8333, 0.0, 0.1249], ["C", 0.6667, 0.1667, 0.1249], ["C", 0.8333, 0.5, 0.1249], ["C", 0.0, 0.8333, 0.1249], ["C", 0.0, 0.3333, 0.1249], ["Si", 0.1667, 0.6667, 0.1665], ["Si", 0.3333, 0.0, 0.1665], ["Si", 0.1667, 0.1667, 0.1665], ["Si", 0.3333, 0.5, 0.1665], ["Si", 0.5, 0.8333, 0.1665], ["Si", 0.5, 0.3333, 0.1665], ["Si", 0.6667, 0.6667, 0.1665], ["Si", 0.8333, 0.0, 0.1665], ["Si", 0.6667, 0.1667, 0.1665], ["Si", 0.8333, 0.5, 0.1665], ["Si", 0.0, 0.8333, 0.1665], ["Si", 0.0, 0.3333, 0.1665], ["C", 1.0, 0.5, 0.1802], ["C", 0.1667, 0.8333, 0.1802], ["C", 0.0, 0.0, 0.1802], ["C", 0.1667, 0.3333, 0.1802], ["C", 0.3333, 0.6667, 0.1802], ["C", 0.3333, 0.1667, 0.1802], ["C", 0.5, 0.5, 0.1802], ["C", 0.6667, 0.8333, 0.1802], ["C", 0.5, 1.0, 0.1802], ["C", 0.6667, 0.3333, 0.1802], ["C", 0.8333, 0.6667, 0.1802], ["C", 0.8333, 0.1667, 0.1802], ["Si", 1.0, 0.5, 0.2219], ["Si", 0.1667, 0.8333, 0.2219], ["Si", 0.0, 0.0, 0.2219], ["Si", 0.1667, 0.3333, 0.2219], ["Si", 0.3333, 0.6667, 0.2219], ["Si", 0.3333, 0.1667, 0.2219], ["Si", 0.5, 0.5, 0.2219], ["Si", 0.6667, 0.8333, 0.2219], ["Si", 0.5, 1.0, 0.2219], ["Si", 0.6667, 0.3333, 0.2219], ["Si", 0.8333, 0.6667, 0.2219], ["Si", 0.8333, 0.1667, 0.2219], ["C", 0.1667, 0.6667, 0.2358], ["C", 0.3333, 0.0, 0.2358], ["C", 0.1667, 0.1667, 0.2358], ["C", 0.3333, 0.5, 0.2358], ["C", 0.5, 0.8333, 0.2358], ["C", 0.5, 0.3333, 0.2358], ["C", 0.6667, 0.6667, 0.2358], ["C", 0.8333, 0.0, 0.2358], ["C", 0.6667, 0.1667, 0.2358], ["C", 0.8333, 0.5, 0.2358], ["C", 0.0, 0.8333, 0.2358], ["C", 0.0, 0.3333, 0.2358], ["H", 0.1667, 0.6667, 0.2594], ["H", 0.3333, 0.0, 0.2594], ["H", 0.1667, 0.1667, 0.2594], ["H", 0.3333, 0.5, 0.2594], ["H", 0.5, 0.8333, 0.2594], ["H", 0.5, 0.3333, 0.2594], ["H", 0.6667, 0.6667, 0.2594], ["H", 0.8333, 0.0, 0.2594], ["H", 0.6667, 0.1667, 0.2594], ["H", 0.8333, 0.5, 0.2594], ["H", 0.0, 0.8333, 0.2594], ["H", 0.0, 0.3333, 0.2594], ["O", 0.1631, 0.4782, 0.9116], ["Sc", 0.9006, 0.4971, 0.7879], ["Sc", 0.9949, 0.3181, 0.9358], ["O", 0.3598, 0.1852, 0.9657], ["La", 0.684, 0.1084, 0.6721], ["La", 0.7957, 0.1213, 0.8756], ["O", 0.9984, 0.0059, 0.9643], ["La", 0.6143, 0.1383, 0.7973], ["O", 0.1687, 0.8502, 0.9637], ["O", 0.0355, 0.8757, 0.9045], ["O", 0.5651, 0.9999, 0.8448], ["La", 0.599, 0.6931, 0.6734], ["O", 0.5038, 0.9976, 0.9643], ["O", 0.3436, 0.3569, 0.9126], ["O", 0.5128, 0.6737, 0.9142], ["O", 0.0002, 0.002, 0.6393], ["O", 0.112, 0.5785, 0.8061], ["O", 0.7469, 0.9901, 0.8003], ["O", 0.4181, 0.7784, 0.794], ["O", 0.6752, 0.3346, 0.6413], ["Sc", 0.2062, 0.1315, 0.8227], ["O", 0.4927, 0.4996, 0.9645], ["O", 0.6403, 0.1338, 0.7436], ["Sc", 0.2874, 0.5531, 0.8034], ["O", 0.8818, 0.3434, 0.6935], ["O", 0.2879, 0.3532, 0.8115], ["O", 0.3162, 0.6465, 0.6392], ["Sc", 0.4771, 0.8351, 0.9348], ["O", 0.321, 0.8362, 0.9078], ["La", 0.2133, 0.3626, 0.8736], ["O", 0.1559, 0.7685, 0.6961], ["O", 0.6437, 0.9955, 0.9129], ["La", 0.4726, 0.7792, 0.7415], ["O", 0.7824, 0.8771, 0.8766], ["O", 0.827, 0.6725, 0.9604], ["O", 0.0062, 0.5134, 0.6403], ["O", 0.0074, 0.1542, 0.9047], ["O", 0.4919, 0.1643, 0.6907], ["La", 0.8572, 0.8148, 0.7943], ["Sc", 0.5859, 0.6774, 0.8731], ["Sc", 0.3139, 0.7933, 0.6655], ["O", 0.0595, 0.9058, 0.8312], ["O", 0.9582, 0.8581, 0.7076], ["Sc", 0.3335, 0.5057, 0.9394], ["O", 0.034, 0.7619, 0.7708], ["O", 0.3776, 0.1039, 0.8152], ["O", 0.1664, 0.3316, 0.9635], ["O", 0.2352, 0.0856, 0.7252], ["O", 0.8314, 0.1706, 0.9638], ["O", 0.9709, 0.1711, 0.7312], ["La", 0.1545, 0.0075, 0.6707], ["O", 0.1728, 0.8345, 0.6396], ["O", 0.3463, 0.1788, 0.6398], ["Sc", 0.9441, 0.1611, 0.8006], ["O", 0.6622, 0.7066, 0.8262], ["Sc", 0.5656, 0.8296, 0.8244], ["La", 0.1973, 0.1098, 0.9312], ["O", 0.6001, 0.503, 0.8727], ["Sc", 0.8494, 0.2789, 0.7363], ["La", 0.0994, 0.407, 0.6694], ["O", 0.8975, 0.3012, 0.7811], ["La", 0.0921, 0.6902, 0.9276], ["Sc", 0.5207, 0.3319, 0.6648], ["La", 0.2247, 0.8358, 0.8012], ["Sc", 0.8503, 0.9464, 0.7248], ["O", 0.4041, 0.6281, 0.8457], ["La", 0.2367, 0.2797, 0.7533], ["O", 0.33, 0.6713, 0.9636], ["O", 0.5002, 0.491, 0.6407], ["La", 0.8953, 0.5814, 0.6798], ["O", 0.4906, 0.3294, 0.7532], ["O", 0.6439, 0.8347, 0.9652], ["O", 0.8303, 0.2944, 0.91], ["O", 0.8258, 0.6695, 0.6416], ["O", 0.3361, 0.9237, 0.7518], ["O", 0.23, 0.1358, 0.8678], ["O", 0.3906, 0.6982, 0.6954], ["Sc", 0.4501, 0.1366, 0.7326], ["O", 0.7311, 0.3552, 0.8181], ["Sc", 0.0052, 0.9702, 0.8699], ["Sc", 0.1328, 0.8628, 0.7326], ["O", 0.0049, 0.4911, 0.9626], ["La", 0.5709, 0.4469, 0.8226], ["Sc", 0.6594, 0.1655, 0.9385], ["Sc", 0.6761, 0.5204, 0.7434], ["O", 0.7469, 0.5677, 0.7869], ["O", 0.8685, 0.1944, 0.6401], ["O", 0.3154, 0.5279, 0.7598], ["O", 0.6452, 0.5042, 0.6968], ["O", 0.0068, 0.1617, 0.842], ["O", 0.6682, 0.8602, 0.6391], ["La", 0.8116, 0.864, 0.9319], ["O", 0.7036, 0.7492, 0.7468], ["O", 0.0718, 0.0896, 0.7847], ["O", 0.8376, 0.4693, 0.7436], ["O", 0.1796, 0.3201, 0.638], ["La", 0.3937, 0.024, 0.8762], ["O", 0.476, 0.971, 0.6413], ["La", 0.5872, 0.4257, 0.9251], ["O", 0.6675, 0.3304, 0.9638], ["O", 0.6853, 0.9236, 0.7026], ["O", 0.5151, 0.1894, 0.9093]]}, "structure_after_r2scan": {"lattice_angstrom": [[9.228, 5.328, 0.0], [-9.228, 5.328, 0.0], [0.0, 0.0, 45.378]], "sites_fractional": [["Si", 0.0027, 0.4989, 0.6048], ["Si", 0.1648, 0.8299, 0.6032], ["Si", 0.0002, 0.0011, 0.6042], ["Si", 0.1726, 0.3317, 0.6028], ["Si", 0.3329, 0.6604, 0.6031], ["Si", 0.3343, 0.1679, 0.603], ["Si", 0.5016, 0.5, 0.6047], ["Si", 0.666, 0.8387, 0.6026], ["Si", 0.49, 0.9902, 0.6036], ["Si", 0.6682, 0.3314, 0.6046], ["Si", 0.832, 0.6679, 0.6052], ["Si", 0.8362, 0.166, 0.6035], ["C", 0.1669, 0.6645, 0.5901], ["C", 0.3303, 0.9989, 0.5897], ["C", 0.1672, 0.1644, 0.5892], ["C", 0.3365, 0.4981, 0.5894], ["C", 0.4966, 0.8301, 0.5891], ["C", 0.5031, 0.3341, 0.5904], ["C", 0.6667, 0.6685, 0.5909], ["C", 0.8353, 0.0011, 0.5895], ["C", 0.6638, 0.1618, 0.5916], ["C", 0.8344, 0.4999, 0.5916], ["C", 0.9987, 0.8321, 0.5907], ["C", 0.0027, 0.3334, 0.5903], ["Si", 0.1664, 0.666, 0.5485], ["Si", 0.3325, 0.9997, 0.5483], ["Si", 0.1665, 0.1659, 0.5482], ["Si", 0.3343, 0.4997, 0.5482], ["Si", 0.4991, 0.8326, 0.5481], ["Si", 0.5006, 0.3337, 0.5486], ["Si", 0.6665, 0.6668, 0.5488], ["Si", 0.8341, 0.0004, 0.5482], ["Si", 0.6658, 0.1655, 0.549], ["Si", 0.8336, 0.5002, 0.5491], ["Si", 0.9995, 0.8331, 0.5488], ["Si", 0.0006, 0.3336, 0.5486], ["C", 0.1667, 0.5, 0.5347], ["C", 0.3333, 0.8333, 0.5347], ["C", 0.1667, 1.0, 0.5347], ["C", 0.3333, 0.3333, 0.5347], ["C", 0.5, 0.6667, 0.5347], ["C", 0.5, 0.1667, 0.5347], ["C", 0.6667, 0.5, 0.5347], ["C", 0.8333, 0.8333, 0.5347], ["C", 0.6667, 1.0, 0.5347], ["C", 0.8333, 0.3333, 0.5347], ["C", 0.0, 0.6667, 0.5347], ["C", 0.0, 0.1667, 0.5347], ["Si", 0.1667, 0.5, 0.4929], ["Si", 0.3333, 0.8333, 0.4929], ["Si", 0.1667, 1.0, 0.4929], ["Si", 0.3333, 0.3333, 0.4929], ["Si", 0.5, 0.6667, 0.4929], ["Si", 0.5, 0.1667, 0.4929], ["Si", 0.6667, 0.5, 0.4929], ["Si", 0.8333, 0.8333, 0.4929], ["Si", 0.6667, 1.0, 0.4929], ["Si", 0.8333, 0.3333, 0.4929], ["Si", 0.0, 0.6667, 0.4929], ["Si", 0.0, 0.1667, 0.4929], ["C", 0.1667, 0.6667, 0.479], ["C", 0.3333, 0.0, 0.479], ["C", 0.1667, 0.1667, 0.479], ["C", 0.3333, 0.5, 0.479], ["C", 0.5, 0.8333, 0.479], ["C", 0.5, 0.3333, 0.479], ["C", 0.6667, 0.6667, 0.479], ["C", 0.8333, 0.0, 0.479], ["C", 0.6667, 0.1667, 0.479], ["C", 0.8333, 0.5, 0.479], ["C", 0.0, 0.8333, 0.479], ["C", 0.0, 0.3333, 0.479], ["Si", 0.1667, 0.6667, 0.4374], ["Si", 0.3333, 0.0, 0.4374], ["Si", 0.1667, 0.1667, 0.4374], ["Si", 0.3333, 0.5, 0.4374], ["Si", 0.5, 0.8333, 0.4374], ["Si", 0.5, 0.3333, 0.4374], ["Si", 0.6667, 0.6667, 0.4374], ["Si", 0.8333, 0.0, 0.4374], ["Si", 0.6667, 0.1667, 0.4374], ["Si", 0.8333, 0.5, 0.4374], ["Si", 0.0, 0.8333, 0.4374], ["Si", 0.0, 0.3333, 0.4374], ["C", 1.0, 0.5, 0.4237], ["C", 0.1667, 0.8333, 0.4237], ["C", 0.0, 0.0, 0.4237], ["C", 0.1667, 0.3333, 0.4237], ["C", 0.3333, 0.6667, 0.4237], ["C", 0.3333, 0.1667, 0.4237], ["C", 0.5, 0.5, 0.4237], ["C", 0.6667, 0.8333, 0.4237], ["C", 0.5, 1.0, 0.4237], ["C", 0.6667, 0.3333, 0.4237], ["C", 0.8333, 0.6667, 0.4237], ["C", 0.8333, 0.1667, 0.4237], ["Si", 1.0, 0.5, 0.382], ["Si", 0.1667, 0.8333, 0.382], ["Si", 0.0, 0.0, 0.382], ["Si", 0.1667, 0.3333, 0.382], ["Si", 0.3333, 0.6667, 0.382], ["Si", 0.3333, 0.1667, 0.382], ["Si", 0.5, 0.5, 0.382], ["Si", 0.6667, 0.8333, 0.382], ["Si", 0.5, 1.0, 0.382], ["Si", 0.6667, 0.3333, 0.382], ["Si", 0.8333, 0.6667, 0.382], ["Si", 0.8333, 0.1667, 0.382], ["C", 0.1667, 0.6667, 0.3681], ["C", 0.3333, 0.0, 0.3681], ["C", 0.1667, 0.1667, 0.3681], ["C", 0.3333, 0.5, 0.3681], ["C", 0.5, 0.8333, 0.3681], ["C", 0.5, 0.3333, 0.3681], ["C", 0.6667, 0.6667, 0.3681], ["C", 0.8333, 0.0, 0.3681], ["C", 0.6667, 0.1667, 0.3681], ["C", 0.8333, 0.5, 0.3681], ["C", 0.0, 0.8333, 0.3681], ["C", 0.0, 0.3333, 0.3681], ["H", 0.1667, 0.6667, 0.3445], ["H", 0.3333, 0.0, 0.3445], ["H", 0.1667, 0.1667, 0.3445], ["H", 0.3333, 0.5, 0.3445], ["H", 0.5, 0.8333, 0.3445], ["H", 0.5, 0.3333, 0.3445], ["H", 0.6667, 0.6667, 0.3445], ["H", 0.8333, 0.0, 0.3445], ["H", 0.6667, 0.1667, 0.3445], ["H", 0.8333, 0.5, 0.3445], ["H", 0.0, 0.8333, 0.3445], ["H", 0.0, 0.3333, 0.3445], ["Si", 0.9991, 0.4978, 0.999], ["Si", 0.1662, 0.8377, 0.9997], ["Si", 0.9982, 0.9998, 0.0007], ["Si", 0.1655, 0.3309, 0.0004], ["Si", 0.3303, 0.6675, 0.0004], ["Si", 0.3395, 0.1707, 0.001], ["Si", 0.4993, 0.5002, 0.0007], ["Si", 0.6606, 0.8323, 0.0012], ["Si", 0.498, 0.9988, 0.0006], ["Si", 0.6668, 0.3337, 0.0002], ["Si", 0.8314, 0.6669, 0.9971], ["Si", 0.8318, 0.1656, 0.0006], ["C", 0.164, 0.6675, 0.0131], ["C", 0.3335, 0.0009, 0.0141], ["C", 0.1675, 0.1662, 0.0138], ["C", 0.3313, 0.5001, 0.0136], ["C", 0.4958, 0.8322, 0.0147], ["C", 0.5031, 0.3368, 0.0147], ["C", 0.6666, 0.6673, 0.0133], ["C", 0.8309, 0.9991, 0.014], ["C", 0.6655, 0.1663, 0.0139], ["C", 0.834, 0.5017, 0.0124], ["C", 0.9972, 0.8323, 0.0132], ["C", 0.9995, 0.3324, 0.0138], ["Si", 0.1659, 0.6668, 0.0551], ["Si", 0.3333, 0.9999, 0.0555], ["Si", 0.1668, 0.1665, 0.0555], ["Si", 0.3328, 0.5, 0.0554], ["Si", 0.4989, 0.8329, 0.0559], ["Si", 0.5009, 0.3341, 0.0558], ["Si", 0.6672, 0.6666, 0.0551], ["Si", 0.8329, 0.9998, 0.0556], ["Si", 0.6663, 0.1665, 0.0555], ["Si", 0.8336, 0.5008, 0.0547], ["Si", 0.9989, 0.8324, 0.055], ["Si", 0.9999, 0.3332, 0.0554], ["C", 0.1667, 0.5, 0.0692], ["C", 0.3333, 0.8333, 0.0692], ["C", 0.1667, 1.0, 0.0692], ["C", 0.3333, 0.3333, 0.0692], ["C", 0.5, 0.6667, 0.0692], ["C", 0.5, 0.1667, 0.0692], ["C", 0.6667, 0.5, 0.0692], ["C", 0.8333, 0.8333, 0.0692], ["C", 0.6667, 1.0, 0.0692], ["C", 0.8333, 0.3333, 0.0692], ["C", 0.0, 0.6667, 0.0692], ["C", 0.0, 0.1667, 0.0692], ["Si", 0.1667, 0.5, 0.111], ["Si", 0.3333, 0.8333, 0.111], ["Si", 0.1667, 1.0, 0.111], ["Si", 0.3333, 0.3333, 0.111], ["Si", 0.5, 0.6667, 0.111], ["Si", 0.5, 0.1667, 0.111], ["Si", 0.6667, 0.5, 0.111], ["Si", 0.8333, 0.8333, 0.111], ["Si", 0.6667, 1.0, 0.111], ["Si", 0.8333, 0.3333, 0.111], ["Si", 0.0, 0.6667, 0.111], ["Si", 0.0, 0.1667, 0.111], ["C", 0.1667, 0.6667, 0.1249], ["C", 0.3333, 0.0, 0.1249], ["C", 0.1667, 0.1667, 0.1249], ["C", 0.3333, 0.5, 0.1249], ["C", 0.5, 0.8333, 0.1249], ["C", 0.5, 0.3333, 0.1249], ["C", 0.6667, 0.6667, 0.1249], ["C", 0.8333, 0.0, 0.1249], ["C", 0.6667, 0.1667, 0.1249], ["C", 0.8333, 0.5, 0.1249], ["C", 0.0, 0.8333, 0.1249], ["C", 0.0, 0.3333, 0.1249], ["Si", 0.1667, 0.6667, 0.1665], ["Si", 0.3333, 0.0, 0.1665], ["Si", 0.1667, 0.1667, 0.1665], ["Si", 0.3333, 0.5, 0.1665], ["Si", 0.5, 0.8333, 0.1665], ["Si", 0.5, 0.3333, 0.1665], ["Si", 0.6667, 0.6667, 0.1665], ["Si", 0.8333, 0.0, 0.1665], ["Si", 0.6667, 0.1667, 0.1665], ["Si", 0.8333, 0.5, 0.1665], ["Si", 0.0, 0.8333, 0.1665], ["Si", 0.0, 0.3333, 0.1665], ["C", 1.0, 0.5, 0.1802], ["C", 0.1667, 0.8333, 0.1802], ["C", 0.0, 0.0, 0.1802], ["C", 0.1667, 0.3333, 0.1802], ["C", 0.3333, 0.6667, 0.1802], ["C", 0.3333, 0.1667, 0.1802], ["C", 0.5, 0.5, 0.1802], ["C", 0.6667, 0.8333, 0.1802], ["C", 0.5, 1.0, 0.1802], ["C", 0.6667, 0.3333, 0.1802], ["C", 0.8333, 0.6667, 0.1802], ["C", 0.8333, 0.1667, 0.1802], ["Si", 1.0, 0.5, 0.2219], ["Si", 0.1667, 0.8333, 0.2219], ["Si", 0.0, 0.0, 0.2219], ["Si", 0.1667, 0.3333, 0.2219], ["Si", 0.3333, 0.6667, 0.2219], ["Si", 0.3333, 0.1667, 0.2219], ["Si", 0.5, 0.5, 0.2219], ["Si", 0.6667, 0.8333, 0.2219], ["Si", 0.5, 1.0, 0.2219], ["Si", 0.6667, 0.3333, 0.2219], ["Si", 0.8333, 0.6667, 0.2219], ["Si", 0.8333, 0.1667, 0.2219], ["C", 0.1667, 0.6667, 0.2358], ["C", 0.3333, 0.0, 0.2358], ["C", 0.1667, 0.1667, 0.2358], ["C", 0.3333, 0.5, 0.2358], ["C", 0.5, 0.8333, 0.2358], ["C", 0.5, 0.3333, 0.2358], ["C", 0.6667, 0.6667, 0.2358], ["C", 0.8333, 0.0, 0.2358], ["C", 0.6667, 0.1667, 0.2358], ["C", 0.8333, 0.5, 0.2358], ["C", 0.0, 0.8333, 0.2358], ["C", 0.0, 0.3333, 0.2358], ["H", 0.1667, 0.6667, 0.2594], ["H", 0.3333, 0.0, 0.2594], ["H", 0.1667, 0.1667, 0.2594], ["H", 0.3333, 0.5, 0.2594], ["H", 0.5, 0.8333, 0.2594], ["H", 0.5, 0.3333, 0.2594], ["H", 0.6667, 0.6667, 0.2594], ["H", 0.8333, 0.0, 0.2594], ["H", 0.6667, 0.1667, 0.2594], ["H", 0.8333, 0.5, 0.2594], ["H", 0.0, 0.8333, 0.2594], ["H", 0.0, 0.3333, 0.2594], ["O", 0.1622, 0.4759, 0.9117], ["Sc", 0.8977, 0.4856, 0.7866], ["Sc", 0.9943, 0.3143, 0.9363], ["O", 0.3592, 0.1849, 0.9656], ["La", 0.6478, 0.0738, 0.6721], ["La", 0.7937, 0.1179, 0.8764], ["O", 0.9953, 0.0036, 0.9645], ["La", 0.6062, 0.1309, 0.7979], ["O", 0.1679, 0.8486, 0.9637], ["O", 0.037, 0.8713, 0.9035], ["O", 0.5567, 0.9975, 0.8459], ["La", 0.6542, 0.7186, 0.6729], ["O", 0.5029, 0.9944, 0.9643], ["O", 0.3398, 0.3507, 0.9127], ["O", 0.5149, 0.668, 0.9144], ["O", 0.0065, 0.0084, 0.6403], ["O", 0.1127, 0.5625, 0.8041], ["O", 0.7433, 0.9929, 0.8053], ["O", 0.4218, 0.7813, 0.7958], ["O", 0.6684, 0.3289, 0.6416], ["Sc", 0.2017, 0.1234, 0.8218], ["O", 0.4909, 0.497, 0.9646], ["O", 0.6194, 0.097, 0.743], ["Sc", 0.2973, 0.5523, 0.8027], ["O", 0.8374, 0.3122, 0.6934], ["O", 0.2864, 0.346, 0.8106], ["O", 0.3288, 0.6474, 0.639], ["Sc", 0.4778, 0.8319, 0.9354], ["O", 0.3213, 0.8299, 0.9078], ["La", 0.2132, 0.3598, 0.8738], ["O", 0.1447, 0.7335, 0.6966], ["O", 0.6482, 0.991, 0.914], ["La", 0.5042, 0.8068, 0.7433], ["O", 0.7792, 0.8718, 0.876], ["O", 0.8264, 0.6701, 0.9603], ["O", 0.0068, 0.4962, 0.6415], ["O", 0.0052, 0.1487, 0.9052], ["O", 0.4581, 0.1459, 0.6905], ["La", 0.8504, 0.8079, 0.7933], ["Sc", 0.5864, 0.6692, 0.8737], ["Sc", 0.31, 0.7762, 0.6649], ["O", 0.0546, 0.9017, 0.8302], ["O", 0.9416, 0.822, 0.7063], ["Sc", 0.3318, 0.5021, 0.9397], ["O", 0.0177, 0.7319, 0.7712], ["O", 0.3682, 0.0912, 0.8132], ["O", 0.1656, 0.3291, 0.9636], ["O", 0.2026, 0.0527, 0.7259], ["O", 0.8314, 0.1696, 0.9642], ["O", 0.0092, 0.2078, 0.7257], ["La", 0.1632, 0.9964, 0.6699], ["O", 0.1658, 0.8243, 0.6397], ["O", 0.3415, 0.1758, 0.6394], ["Sc", 0.9402, 0.1583, 0.8024], ["O", 0.6591, 0.6997, 0.826], ["Sc", 0.5657, 0.8291, 0.8268], ["La", 0.1927, 0.1039, 0.9323], ["O", 0.5987, 0.4945, 0.8724], ["Sc", 0.8341, 0.2522, 0.7351], ["La", 0.035, 0.3139, 0.6703], ["O", 0.8856, 0.2839, 0.78], ["La", 0.092, 0.685, 0.9286], ["Sc", 0.5136, 0.3293, 0.6642], ["La", 0.2164, 0.8222, 0.8008], ["Sc", 0.8983, 0.9701, 0.7244], ["O", 0.4036, 0.6174, 0.846], ["La", 0.2376, 0.2806, 0.7531], ["O", 0.3289, 0.6683, 0.9635], ["O", 0.5113, 0.4976, 0.6413], ["La", 0.8957, 0.5631, 0.6774], ["O", 0.4759, 0.2912, 0.7536], ["O", 0.644, 0.8327, 0.9654], ["O", 0.8302, 0.2917, 0.9103], ["O", 0.8264, 0.6707, 0.6418], ["O", 0.3151, 0.8977, 0.752], ["O", 0.2288, 0.1317, 0.8665], ["O", 0.4598, 0.7907, 0.6942], ["Sc", 0.4212, 0.1023, 0.7323], ["O", 0.7292, 0.3553, 0.8163], ["Sc", 0.0028, 0.9655, 0.8696], ["Sc", 0.1114, 0.825, 0.7316], ["O", 0.0045, 0.4889, 0.9627], ["La", 0.5659, 0.4455, 0.822], ["Sc", 0.6597, 0.1618, 0.9392], ["Sc", 0.6595, 0.4694, 0.7418], ["O", 0.7254, 0.5563, 0.7821], ["O", 0.8443, 0.1721, 0.6397], ["O", 0.3475, 0.5334, 0.7605], ["O", 0.6383, 0.493, 0.6975], ["O", 0.0081, 0.162, 0.843], ["O", 0.6639, 0.8602, 0.6381], ["La", 0.809, 0.8594, 0.9323], ["O", 0.7383, 0.8298, 0.751], ["O", 0.0587, 0.0851, 0.7833], ["O", 0.828, 0.44, 0.7435], ["O", 0.1876, 0.3295, 0.6383], ["La", 0.3863, 0.0181, 0.877], ["O", 0.46, 0.962, 0.6396], ["La", 0.5819, 0.4176, 0.9261], ["O", 0.667, 0.3278, 0.9639], ["O", 0.76, 0.9654, 0.6977], ["O", 0.5149, 0.1827, 0.9097]]}, "definitions": "The barrier for holes is the channel's valence edge less the insulator's, and that for electrons is the insulator's conduction edge less the channel's. By our own rule, the glass's valence edge passes over one filled level for every 20 anions, which in oxides usually puts it 0.2 to 0.7 eV under the highest, and with nitrogen can put it further. Its conduction edge passes over up to as many empty levels that are spread over fewer than ten atoms.", "run_times": ["r²SCAN and HSE06 on the channel's crystal (8 atoms): 8 s on 16 vCPUs (Intel Xeon).", "melt, quench and vibrations of the glass with PET-MAD, 6 runs (100 atoms): 2,043 to 2,118 s each on 4 vCPUs (AMD EPYC).", "r²SCAN relaxation of the glass in the DFT code, 6 runs (100 atoms): 109 to 695 s each on 16 vCPUs (AMD EPYC, Intel Xeon).", "levels of the glass in the DFT code, once with HSE06 and twice with dielectric-dependent PBE0, 6 runs (100 atoms): 292 to 590 s each on 16 vCPUs (AMD EPYC, Intel Xeon).", "melt and quench of the insulator on the channel with PET-MAD, 10 runs (270 atoms): 639 to 3,447 s each on 16 vCPUs (AMD EPYC, Intel Xeon).", "r²SCAN relaxation of the stack in the DFT code, 10 runs (366 atoms): 250 to 533 s each on 16 vCPUs (AMD EPYC, Intel Xeon)."]}